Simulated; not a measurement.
{"title": "Be dissolved in NbAl₃", "series": ["Be in intermetallic compounds, on a host atom's site", "Guests in NbAl₃, on the Al site", "Guests in NbAl₃, on the Nb site"], "method": "Plane-wave PAW DFT in our DFT code, in a neutral periodic cell of the ideal crystal, of fixed size, at 0 K, with no zero-point energy or spin–orbit coupling. The learned potential PET-OMat-S 1.0 proposed starting structures, and gives none of the values. r²SCAN relaxed them with quicker settings: a 2×2×2 k-mesh, a smearing of 0.2 eV, coarser grids, larger cores for a host's late metals, and plane waves that fade out around 390 eV. r²SCAN's energies are single points at those structures, on a 6×6×5 mesh (interpolated from a coarser one) with that cutoff at 390 eV and a search for lower electronic and magnetic states, and are extrapolated from a smearing of 0.1 eV to none. PBEsol, RPBE and optB86b-vdW gave single points on the coarse mesh, with spin only where r²SCAN has moments and with those structures stretched to each one's own lattice, and take r²SCAN's correction for the mesh.", "definitions": "A solution energy is that of putting one guest atom in the crystal, and is positive where that costs energy. The guest comes from hexagonal close-packed Be. A removed host atom goes to a reservoir at either of two limits. Each is where the host meets that pure element (body-centred cubic Nb; face-centred cubic Al) or, if that comes first, where the other element's vacancies cost nothing. Each method has its own limits, which are named as in r²SCAN. These are outer bounds, which ignore antisites, the host's other compounds and any that the guest would form. A relaxation volume is by how much the defect would swell the crystal at a fixed shape (which the bulk modulus also assumes), from the cell's pressure. The strain energy is roughly what that swelling would take off the solution energy, and hasn't been taken off. A route's highest saddle includes the making of any vacancy, and so is its activation energy in equilibrium, along its easiest direction. Routes and sites that aren't listed aren't compared, and may be lower.", "known_errors": "These solution energies haven't been checked against measurements. In compounds, activation energies were on average 51% off the measured ones, and 9 of 10 were too high. That misses our mark for the values. In tests, a final mesh 1.6 times as dense moved 9 solution energies by 0.03 eV on average (0.9% of their size, and 0.06 eV at most). Cells of twice the size moved 15 solution energies by 0.05 eV on average (1.4% of their size, and 0.19 eV at most). VASP in our DFT code's place moved 9 solution energies by 0.01 eV on average (0.3% of their size, and 0.03 eV at most).", "host": {"name": "NbAl₃", "structure": "TiAl₃ type", "space_group": "I4/mmm (139)", "r²SCAN lattice constants, Å": [3.835, 3.835, 8.579], "r²SCAN bulk modulus, GPa": 136, "supercell": "108 sites, at least 11.5 Å from their images", "formation energy, eV per atom": {"r²SCAN": -0.48, "PBEsol": -0.42, "RPBE": -0.42, "optB86b-vdW": -0.42}, "r²SCAN mean Bader charges, e": {"Nb": -0.58, "Al": 0.19}, "r²SCAN chemical potentials, in eV from the pure elements'": {"Nb-rich": {"Nb": 0.0, "Al": -0.64}, "Al-rich": {"Nb": -1.93, "Al": 0.0}}}, "sites": {"on the Nb site": {"solution energy, eV": {"against pure Nb": {"r²SCAN": 3.92, "PBEsol": 3.57, "RPBE": 3.49, "optB86b-vdW": 3.55}, "Nb-rich": {"r²SCAN": 3.92, "PBEsol": 3.57, "RPBE": 3.49, "optB86b-vdW": 3.55}, "Al-rich": {"r²SCAN": 1.99, "PBEsol": 1.87, "RPBE": 1.82, "optB86b-vdW": 1.88}}, "agreement": "r²SCAN, PBEsol, RPBE and optB86b-vdW put its value against pure Nb from 3.49 to 3.92 eV, a spread of 11% of r²SCAN's value.", "in r²SCAN": {"guest's nearest atoms' distances, Å": {"Al": [2.64, 2.68, 2.68, 2.72, 2.85, 2.85, 2.86, 2.86, 2.89, 2.9, 2.9, 2.91]}, "guest's Bader charge, e": 0.39, "guest's Bader volume, Å³": 9.9, "guest's moment, μB": 0.0, "relaxation volume, Å³": -2.0, "those distances in the perfect crystal, Å": {"Al": [2.71, 2.71, 2.71, 2.71, 2.88, 2.88, 2.88, 2.88, 2.88, 2.88, 2.88, 2.88]}, "guest's distance from the site, Å": 0.05, "largest move of a host atom, Å": 0.04, "strain energy of the fixed cell, eV": 0.0, "atoms around the guest (x y z from it, Å)": "Al -1.87 -1.87 -0.01; Al 1.93 -1.86 -0.01; Al -1.86 1.93 -0.01; Al 1.92 1.92 -0.01; Al 0.03 -1.91 2.12; Al -1.91 0.03 2.12; Al 0.03 -1.91 -2.13; Al -1.91 0.03 -2.13; Al 1.97 0.03 2.12; Al 0.03 1.97 2.12; Al 1.97 0.03 -2.13; Al 0.03 1.97 -2.13"}}, "on the Al site": {"solution energy, eV": {"against pure Al": {"r²SCAN": 0.78, "PBEsol": 0.72, "RPBE": 0.66, "optB86b-vdW": 0.7}, "Nb-rich": {"r²SCAN": 0.14, "PBEsol": 0.16, "RPBE": 0.11, "optB86b-vdW": 0.14}, "Al-rich": {"r²SCAN": 0.78, "PBEsol": 0.72, "RPBE": 0.66, "optB86b-vdW": 0.7}}, "agreement": "r²SCAN, PBEsol, RPBE and optB86b-vdW put its value against pure Al from 0.66 to 0.78 eV, a spread of 15% of r²SCAN's value.", "in r²SCAN": {"guest's nearest atoms' distances, Å": {"Nb": [2.68, 2.68, 2.68, 2.68], "Al": [2.83, 2.83, 2.83, 2.83, 2.84, 2.84, 2.84, 2.84]}, "guest's Bader charge, e": 0.29, "guest's Bader volume, Å³": 9.2, "guest's moment, μB": 0.0, "relaxation volume, Å³": -4.6, "those distances in the perfect crystal, Å": {"Nb": [2.71, 2.71, 2.71, 2.71], "Al": [2.88, 2.88, 2.88, 2.88, 2.88, 2.88, 2.88, 2.88]}, "guest's distance from the site, Å": 0.0, "largest move of a host atom, Å": 0.04, "strain energy of the fixed cell, eV": 0.01, "atoms around the guest (x y z from it, Å)": "Nb -1.90 -1.90 0.00; Nb 1.90 -1.90 0.00; Nb 1.90 1.90 0.00; Nb -1.90 1.90 0.00; Al 1.89 0.00 2.11; Al 0.00 -1.89 2.11; Al -1.89 0.00 2.11; Al 0.00 1.89 2.11; Al 0.00 -1.89 -2.12; Al 1.89 0.00 -2.12; Al -1.89 0.00 -2.12; Al 0.00 1.89 -2.12", "each Wyckoff site's energy over the lowest, with the quicker settings, eV": [["2b", 0.0], ["4d", 0.05]]}}}, "compared": {"Nb-rich": {"lowest of these sites": {"r²SCAN": "Al site", "PBEsol": "Al site", "RPBE": "Al site", "optB86b-vdW": "Al site"}, "each route's highest saddle over the guest on its lowest site, eV": {"by Al vacancies": {"r²SCAN": 3.15, "PBEsol": 3.01, "RPBE": 2.74, "optB86b-vdW": 2.83}}}, "Al-rich": {"lowest of these sites": {"r²SCAN": "Al site", "PBEsol": "Al site", "RPBE": "Al site", "optB86b-vdW": "Al site"}, "each route's highest saddle over the guest on its lowest site, eV": {"by Al vacancies": {"r²SCAN": 3.79, "PBEsol": 3.58, "RPBE": 3.3, "optB86b-vdW": 3.39}}}}, "run_times": ["r²SCAN relaxation of the perfect supercell, in our DFT code (108 atoms): 38 s on 16 vCPUs (AMD EPYC).", "r²SCAN single points at the full cutoff, on the fine mesh with a search for lower electronic states, and on the coarse mesh, in our DFT code, 3 runs (108 atoms): 25 to 28 s each on one H100.", "single points in PBEsol, RPBE, optB86b-vdW, in our DFT code, 3 runs (108 atoms): 9 to 17 s each on one H100.", "relaxations of a reference crystal or molecule in each functional, in our DFT code, 8 runs (1 to 4 atoms): 5 to 50 s each on 8 vCPUs (AMD EPYC, Intel Xeon).", "a search for single sites' forms with the learned potential PET-OMat-S 1.0, which only proposes structures, 2 runs (108 atoms): 47 to 83 s each on 4 vCPUs (AMD EPYC, Intel Xeon).", "r²SCAN relaxations of one site, in our DFT code, 2 runs (108 atoms): 54 to 77 s each on 8 vCPUs (AMD EPYC 9755)."]}